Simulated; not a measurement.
{"material": "arsenene on WSi₂N₄", "family": "stacked monolayers of unlike semiconductors", "design": {"first": "WSi2N4", "second": "arsenene"}, "what": "The band offsets of one monolayer on another. The barrier for an electron is the second sheet's conduction edge less the first's, and for a hole the first's valence edge less the second's. Where a sheet's two faces are of different elements, the one named last faces the other sheet. A polar sheet's free structure may be given either way up. No sheet's stability was tested. Structures are Cartesian, in Å.", "method": "Each free sheet is relaxed in r²SCAN+rVV10 within its structure type, after a rough relaxation in PBEsol. Its band edges against the vacuum are HSE06's, with r²SCAN's shift by spin–orbit coupling. A slightly strained common cell, relaxed in r²SCAN+rVV10, adds the dipole that joining makes. It stands for a twisted or incommensurate stack, on which the spacing and binding depend. The sheets' mixing of states and screening of each other are left out, as are excitons, and an alloy is one ordered cell. All is in VASP, without spin polarisation.", "check_against_measurements": {"summary": "No barrier for electrons was scored against a measurement in this family. Five between dichalcogenides of Mo, W or Pt were missed by 0.07 eV on average (Baranowski 2017, Li 2021, Catanzaro 2023, Zhao 2024, Zhang 2025). The one that was found for another sheet, from MoS₂ into BN, is converted from two measurements for holes that disagree (Xing 2020, Huberich 2026), and the calculation is 1.3 eV under their mean. The barrier for holes failed its check, mostly through doubtful measurements that it missed by up to 2.8 eV, as from WSe₂ into SnS₂ (Zribi 2019). It was 0.4 to 0.5 eV too small into BN from three dichalcogenides (Ulstrup 2019, Sushko 2020, Magorrian 2022), and 0.4 too large from MoSe₂ into PbI₂ (Xiao 2020). From WS₂ into GaS it is 0.97 eV, against 0.58 for stoichiometric GaS and 0.92 for a sulphur-poor film (Lu 2021). The least change below is a guess from those misses. No binding energy was checked.", "properties": {"barrier for electrons": {"bar": "unchecked", "least_change_taken_as_resolved": "0.6 eV"}}, "failed": {"barrier for holes": "an error in a change of 1.12 eV, against a bar of 0.35 and 1.07 for predicting no change, mostly through three doubtful measurements among nine"}}, "caution": "Some of these results are doubtful; see the notes after them.", "first": {"name": "WSi2N4", "formula": "WSi2N4", "structure_type": "seven planes, like MoSi₂N₄", "edges_against_the_facing_vacuum_eV": {"r2SCAN": {"valence": -5.199, "conduction": -2.913}, "HSE06": {"valence": -5.583, "conduction": -2.824}, "HSE06_with_spin_orbit_shift": {"valence": -5.598, "conduction": -2.868}}, "edges_in_this_cell's_zone": ["Γ", "K"], "gap_eV": 2.73, "least_direct_gap_eV": 2.76, "vacuum_rise_from_far_to_facing_side_eV": 0.0, "before_relaxing": {"symbols": ["N", "Si", "N", "W", "N", "Si", "N"], "cell": [[2.9484, 0.0, 0.0], [-1.4742, 2.553389, 0.0], [0.0, 0.0, 21.318539]], "positions": [[1.4742, 0.85113, 7.0], [0.0, 1.70226, 7.643982], [0.0, 1.70226, 9.463982], [0.0, 0.0, 10.659269], [0.0, 1.70226, 11.854557], [0.0, 1.70226, 13.674557], [1.4742, 0.85113, 14.318539]]}, "relaxed": {"symbols": ["N", "Si", "N", "W", "N", "Si", "N"], "cell": [[2.895136, 0.0, 0.0], [-1.447568, 2.507261, 0.0], [0.0, 0.0, 20.969224]], "positions": [[1.447568, 0.835754, 7.0], [0.0, 1.671507, 7.492922], [0.0, 1.671507, 9.227917], [0.0, -0.0, 10.484612], [0.0, 1.671507, 11.741307], [0.0, 1.671507, 13.476302], [1.447568, 0.835754, 13.969224]]}}, "second": {"name": "arsenene", "formula": "As", "structure_type": "a buckled honeycomb", "edges_against_the_facing_vacuum_eV": {"r2SCAN": {"valence": -5.662, "conduction": -3.724}, "HSE06": {"valence": -5.839, "conduction": -3.596}, "HSE06_with_spin_orbit_shift": {"valence": -5.713, "conduction": -3.596}}, "edges_in_this_cell's_zone": ["Γ", "0.68 Å⁻¹ from Γ"], "gap_eV": 2.117, "least_direct_gap_eV": 2.726, "vacuum_rise_from_far_to_facing_side_eV": 0.0, "before_relaxing": {"symbols": ["As", "As"], "cell": [[3.5224, 0.0, 0.0], [-1.7612, 3.050488, 0.0], [0.0, 0.0, 15.236379]], "positions": [[0.0, 0.0, 7.0], [0.0, 2.033659, 8.236379]]}, "relaxed": {"symbols": ["As", "As"], "cell": [[3.564019, 0.0, 0.0], [-1.78201, 3.086531, 0.0], [0.0, 0.0, 15.377451]], "positions": [[0.0, 0.0, 7.0], [0.0, 2.057687, 8.377451]]}}, "alignment": "type I, with both carriers lowest in arsenene", "barriers_from_first_into_second_eV": {"electron": -0.553, "hole": -0.061}, "stack": {"principal_strains": [[0.0122, 0.0122], [-0.0118, -0.0118]], "spacing_A": 3.524, "rigid_binding_meV_per_A2": 15.26, "rise_of_second_sheet_by_the_dipole_eV": 0.175, "before_relaxing": {"symbols": ["N", "Si", "N", "W", "N", "Si", "N", "N", "Si", "N", "W", "N", "Si", "N", "N", "Si", "N", "W", "N", "Si", "N", "N", "Si", "N", "W", "N", "Si", "N", "N", "Si", "N", "W", "N", "Si", "N", "N", "Si", "N", "W", "N", "Si", "N", "N", "Si", "N", "W", "N", "Si", "N", "N", "Si", "N", "W", "N", "Si", "N", "N", "Si", "N", "W", "N", "Si", "N", "N", "Si", "N", "W", "N", "Si", "N", "N", "Si", "N", "W", "N", "Si", "N", "N", "Si", "N", "W", "N", "Si", "N", "N", "Si", "N", "W", "N", "Si", "N", "As", "As", "As", "As", "As", "As", "As", "As", "As", "As", "As", "As", "As", "As", "As", "As", "As", "As"], "cell": [[10.566069, 0.0, 0.0], [-5.283034, 9.150484, 0.0], [0.0, 0.0, 25.532675]], "positions": [[-2.84471, 6.804206, 7.0], [-1.219161, 7.273462, 7.492922], [-1.219161, 7.273462, 9.227917], [-2.438323, 8.446601, 10.484612], [-1.219161, 7.273462, 11.741307], [-1.219161, 7.273462, 13.476302], [-2.84471, 6.804206, 13.969224], [1e-06, 6.100322, 7.0], [1.62555, 6.569578, 7.492922], [1.62555, 6.569578, 9.227917], [0.406388, 7.742717, 10.484612], [1.62555, 6.569578, 11.741307], [1.62555, 6.569578, 13.476302], [1e-06, 6.100322, 13.969224], [2.844712, 5.396439, 7.0], [4.470261, 5.865695, 7.492922], [4.470261, 5.865695, 9.227917], [3.251099, 7.038834, 10.484612], [4.470261, 5.865695, 11.741307], [4.470261, 5.865695, 13.476302], [2.844712, 5.396439, 13.969224], [5.689423, 4.692556, 7.0], [7.314971, 5.161812, 7.492922], [7.314971, 5.161812, 9.227917], [6.09581, 6.33495, 10.484612], [7.314971, 5.161812, 11.741307], [7.314971, 5.161812, 13.476302], [5.689423, 4.692556, 13.969224], [-2.031936, 3.988672, 7.0], [-0.406387, 4.457928, 7.492922], [-0.406387, 4.457928, 9.227917], [-1.625549, 5.631067, 10.484612], [-0.406387, 4.457928, 11.741307], [-0.406387, 4.457928, 13.476302], [-2.031936, 3.988672, 13.969224], [0.812775, 3.284789, 7.0], [2.438324, 3.754045, 7.492922], [2.438324, 3.754045, 9.227917], [1.219162, 4.927184, 10.484612], [2.438324, 3.754045, 11.741307], [2.438324, 3.754045, 13.476302], [0.812775, 3.284789, 13.969224], [3.657486, 2.580905, 7.0], [5.283035, 3.050162, 7.492922], [5.283035, 3.050162, 9.227917], [4.063873, 4.2233, 10.484612], [5.283035, 3.050162, 11.741307], [5.283035, 3.050162, 13.476302], [3.657486, 2.580905, 13.969224], [6.502197, 1.877022, 7.0], [8.127746, 2.346278, 7.492922], [8.127746, 2.346278, 9.227917], [6.908584, 3.519417, 10.484612], [8.127746, 2.346278, 11.741307], [8.127746, 2.346278, 13.476302], [6.502197, 1.877022, 13.969224], [9.346908, 1.173139, 7.0], [0.406387, 1.642395, 7.492922], [0.406387, 1.642395, 9.227917], [-0.812774, 2.815534, 10.484612], [0.406387, 1.642395, 11.741307], [0.406387, 1.642395, 13.476302], [9.346908, 1.173139, 13.969224], [1.625549, 0.469255, 7.0], [3.251098, 0.938511, 7.492922], [3.251098, 0.938511, 9.227917], [2.031937, 2.11165, 10.484612], [3.251098, 0.938511, 11.741307], [3.251098, 0.938511, 13.476302], [1.625549, 0.469255, 13.969224], [-0.812773, 8.915856, 7.0], [6.095809, 0.234628, 7.492922], [6.095809, 0.234628, 9.227917], [4.876648, 1.407767, 10.484612], [6.095809, 0.234628, 11.741307], [6.095809, 0.234628, 13.476302], [-0.812773, 8.915856, 13.969224], [2.031938, 8.211973, 7.0], [3.657486, 8.681229, 7.492922], [3.657486, 8.681229, 9.227917], [7.721359, 0.703883, 10.484612], [3.657486, 8.681229, 11.741307], [3.657486, 8.681229, 13.476302], [2.031938, 8.211973, 13.969224], [4.876648, 7.508089, 7.0], [-4.063872, 7.977345, 7.492922], [-4.063872, 7.977345, 9.227917], [0.0, 0.0, 10.484612], [-4.063872, 7.977345, 11.741307], [-4.063872, 7.977345, 13.476302], [4.876648, 7.508089, 13.969224], [-3.212023, 6.270323, 18.532675], [-1.451011, 5.253602, 17.155224], [0.310001, 6.270323, 18.532675], [2.071012, 5.253602, 17.155224], [3.832024, 6.270323, 18.532675], [5.593035, 5.253602, 17.155224], [-1.451011, 3.220161, 18.532675], [0.31, 2.203441, 17.155224], [2.071012, 3.220161, 18.532675], [3.832023, 2.203441, 17.155224], [5.593035, 3.220161, 18.532675], [7.354046, 2.203441, 17.155224], [0.31, 0.17, 18.532675], [-3.212023, 8.303763, 17.155224], [3.832023, 0.17, 18.532675], [0.31, 8.303763, 17.155224], [7.354046, 0.17, 18.532675], [3.832024, 8.303763, 17.155224]]}, "relaxed": {"symbols": ["N", "Si", "N", "W", "N", "Si", "N", "N", "Si", "N", "W", "N", "Si", "N", "N", "Si", "N", "W", "N", "Si", "N", "N", "Si", "N", "W", "N", "Si", "N", "N", "Si", "N", "W", "N", "Si", "N", "N", "Si", "N", "W", "N", "Si", "N", "N", "Si", "N", "W", "N", "Si", "N", "N", "Si", "N", "W", "N", "Si", "N", "N", "Si", "N", "W", "N", "Si", "N", "N", "Si", "N", "W", "N", "Si", "N", "N", "Si", "N", "W", "N", "Si", "N", "N", "Si", "N", "W", "N", "Si", "N", "N", "Si", "N", "W", "N", "Si", "N", "As", "As", "As", "As", "As", "As", "As", "As", "As", "As", "As", "As", "As", "As", "As", "As", "As", "As"], "cell": [[10.566069, 0.0, 0.0], [-5.283034, 9.150484, 0.0], [0.0, 0.0, 25.836535]], "positions": [[-2.844286, 6.803616, 7.000027], [-1.21941, 7.272967, 7.478898], [-1.219413, 7.27367, 9.216368], [-2.438421, 8.446277, 10.462165], [-1.219201, 7.272722, 11.709778], [-1.219419, 7.273274, 13.447091], [-2.844391, 6.801132, 13.925814], [-1.8e-05, 6.100242, 7.000287], [1.625297, 6.569965, 7.478834], [1.625931, 6.569843, 9.216251], [0.406024, 7.742575, 10.462293], [1.625001, 6.570241, 11.708534], [1.626676, 6.570203, 13.445397], [0.00162, 6.101656, 13.927193], [2.844324, 5.396548, 7.000168], [4.469703, 5.865509, 7.478543], [4.470192, 5.865528, 9.21594], [3.251179, 7.039291, 10.462211], [4.470663, 5.866015, 11.706153], [4.473115, 5.865278, 13.441957], [2.848579, 5.397922, 13.917105], [5.689696, 4.692842, 7.000162], [7.314808, 5.161795, 7.479399], [7.314907, 5.162155, 9.216376], [6.09604, 6.335259, 10.462024], [7.315383, 5.161311, 11.707948], [7.315888, 5.15944, 13.443839], [5.689933, 4.688449, 13.913968], [-2.031667, 3.988806, 7.000213], [-0.405947, 4.457882, 7.478883], [-0.406682, 4.457514, 9.216387], [-1.62532, 5.630937, 10.462218], [-0.406278, 4.458897, 11.709464], [-0.406439, 4.459508, 13.446644], [-2.032055, 3.986656, 13.924474], [0.812923, 3.285374, 7.0], [2.438304, 3.753845, 7.479247], [2.437744, 3.753685, 9.216005], [1.218941, 4.927722, 10.461731], [2.438405, 3.754789, 11.705663], [2.439117, 3.756979, 13.440589], [0.81497, 3.289103, 13.922229], [3.657002, 2.580882, 7.000141], [5.283022, 3.050083, 7.47853], [5.283159, 3.049911, 9.215166], [4.063829, 4.223018, 10.46048], [5.283009, 3.049547, 11.704187], [5.282015, 3.048993, 13.437841], [3.656563, 2.583212, 13.912447], [6.502392, 1.876471, 7.000197], [8.127852, 2.346761, 7.47878], [8.127541, 2.346381, 9.21654], [6.908531, 3.519453, 10.461429], [8.127623, 2.346357, 11.70944], [8.126291, 2.344862, 13.447032], [6.49799, 1.8759, 13.918695], [9.347205, 1.173617, 7.000108], [0.407317, 1.642531, 7.478806], [0.406164, 1.642127, 9.216564], [-0.812843, 2.815607, 10.462934], [0.405958, 1.643105, 11.710609], [0.405466, 1.645226, 13.448086], [9.346084, 1.173061, 13.927391], [1.625764, 0.468652, 7.000113], [3.251475, 0.938057, 7.478618], [3.251377, 0.938374, 9.216075], [2.031558, 2.111383, 10.461895], [3.250883, 0.937696, 11.707124], [3.249388, 0.939861, 13.443445], [1.624813, 0.471789, 13.924695], [-0.812725, 8.91538, 7.000223], [6.095926, 0.234649, 7.47948], [6.096431, 0.234416, 9.21658], [4.87693, 1.407428, 10.461172], [6.095042, 0.234083, 11.708919], [6.093245, 0.233491, 13.445339], [-0.816306, 8.916938, 13.923978], [2.031278, 8.211817, 7.000042], [3.656839, 8.681991, 7.478838], [3.657771, 8.681614, 9.216717], [7.721587, 0.703744, 10.463237], [3.657819, 8.681078, 11.711378], [3.658155, 8.680078, 13.449297], [2.031205, 8.212099, 13.925434], [4.875983, 7.508133, 7.000089], [-4.064258, 7.976371, 7.47875], [-4.064185, 7.977548, 9.216437], [1.9e-05, 0.000129, 10.463501], [-4.063011, 7.977387, 11.710337], [-4.061817, 7.977383, 13.447626], [4.879724, 7.505935, 13.924385], [-3.210083, 6.271097, 18.835569], [-1.449518, 5.256285, 17.444652], [0.308739, 6.27115, 18.836535], [2.066033, 5.252185, 17.447508], [3.82774, 6.273075, 18.833021], [5.592126, 5.258813, 17.450177], [-1.448531, 3.222232, 18.833296], [0.309681, 2.200172, 17.444604], [2.068761, 3.218629, 18.833534], [3.832657, 2.199666, 17.450595], [5.59545, 3.220779, 18.832496], [7.359281, 2.204856, 17.446576], [0.309807, 0.167943, 18.832282], [-3.211333, 8.301352, 17.44449], [3.83313, 0.165918, 18.834815], [0.310621, 8.302629, 17.444455], [7.353528, 0.170381, 18.832889], [3.830263, 8.3063, 17.443627]]}}, "notes_on_the_results": {"warnings": ["One barrier is too near zero for this method to settle the type of alignment."]}, "run_times": ["r²SCAN+rVV10 relaxation of a free sheet in VASP, on 11×11 k-points (7 atoms): 219 s on 16 vCPUs (AMD EPYC).", "r²SCAN and HSE06 bands of a free sheet in VASP, on 18×18 k-points, 2 runs (2 to 7 atoms): 73 to 476 s each on 16 vCPUs (AMD EPYC, Intel Xeon).", "r²SCAN bands of a free sheet with spin–orbit coupling in VASP, on 36×36 k-points, 2 runs (2 to 7 atoms): 79 to 925 s each on 16 vCPUs (AMD EPYC).", "r²SCAN+rVV10 relaxation of a free sheet in VASP, on 9×9 k-points (2 atoms): 162 s on 16 vCPUs (AMD EPYC).", "r²SCAN+rVV10 search for the stack's spacing in VASP, on 2×2 k-points (109 atoms): 2,155 s on 16 vCPUs (AMD EPYC).", "r²SCAN+rVV10 relaxation of the stack in VASP, on 2×2 k-points (109 atoms): 3,355 s on 16 vCPUs (Intel Xeon).", "r²SCAN+rVV10 energy and dipole of the stack in VASP, on 2×2 k-points (109 atoms): 1,824 s on 16 vCPUs (Intel Xeon).", "r²SCAN+rVV10 energy and dipole of the stack's lower sheet in VASP, on 2×2 k-points (91 atoms): 973 s on 16 vCPUs (AMD EPYC).", "r²SCAN+rVV10 energy and dipole of the stack's upper sheet in VASP, on 2×2 k-points (18 atoms): 231 s on 16 vCPUs (AMD EPYC)."]}